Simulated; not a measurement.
{"formula": "La4MgSn12", "space_group": "Im-3m", "property": "relaxed structure and formation energy", "method": {"name": "r²SCAN", "program": "dft", "known_error": "On alloys and other crystals with few anions or none in our tests, it missed measured formation enthalpies by 0.05 eV per atom and volumes by 1.5% on average. Its competing phases and elements may have used any of our builds. Put on one zero, their energies agreed within 0.13 meV per atom in nine of ten, but about one magnetic run in fifty ended in another state."}, "notes": ["A learned potential took the relaxation's first steps, and DFT finished it. No distortion of lower symmetry was looked for, except any that an order of spins or orbitals brings, so the crystal may be unstable against one.", "The values with spin–orbit coupling rest on a further run, with no atom moved. All the others leave it out.", "The hull is built from a list of measured and predicted phases of these elements, in the same method. Most of those were relaxed by a learned potential and then loosely by DFT, which in a few left the potential's cell as it was.", "The states at the Fermi level are averaged over about 0.1 eV.", "A label such as Sn1 counts that element's sites, in the structure's order.", "The formation energy is relative to double hcp La, hcp Mg and grey Sn.", "Our list of phases has no other structure of this formula, so none was compared.", "r²SCAN puts grey tin, the reference for Sn, about 0.1 eV per atom too far below white tin, the metal (against the real difference in Mehl et al., arXiv:2010.07168). So a metal's formation energy can be about 0.1 eV too high for each Sn atom, as our fit to measured intermetallics also finds, with a wide scatter. That changes its energy above the hull only where elemental Sn is a competing phase."], "structure": {"cell": {"a": 9.782}, "sites": [["La", "8c", 0.25, 0.25, 0.25], ["Mg", "2a", 0, 0, 0], ["Sn", "12d", 0.25, 0, 0.5], ["Sn", "12e", 0.292, 0, 0]], "relaxed_in": "r²SCAN", "before_relaxation": {"source": "a calculated one from the Alexandria database", "space_group": "Im-3m", "cell": {"a": 9.804}, "sites": [["La", "8c", 0.25, 0.25, 0.25], ["Mg", "2a", 0, 0, 0], ["Sn", "12d", 0.25, 0, 0.5], ["Sn", "12e", 0.2915, 0, 0]]}}, "values": {"formation_energy_eV_per_atom": -0.5, "energy_above_hull_meV_per_atom": 52, "cohesive_energy_eV_per_atom": 3.83, "band_gap_eV": 0.0, "states_at_fermi_level_per_eV_per_atom": 0.45, "unenhanced_sommerfeld_coefficient_mJ_per_K2_per_mol_of_atoms": 1.07, "density_g_per_cm3": 7.11, "volume_Å3_per_atom": 27.53, "magnetic_order": "none", "formation_energy_with_spin_orbit_eV_per_atom": -0.501, "band_gap_with_spin_orbit_eV": 0.0, "states_at_fermi_level_with_spin_orbit_per_eV_per_atom": 0.43, "dimensions_of_bonding": 3, "is_polar": false, "nearest_neighbours_Å": {"Mg–Sn": 2.86, "Sn–Sn": 3.18, "La–Sn": 3.46}, "neighbours": {"La": "12 Sn (6 at 3.46 and 6 at 3.48 Å) [cuboctahedron]", "Mg": "6 Sn at 2.86 Å [octahedron]", "Sn1": "8 Sn (4 at 3.18 and 4 at 3.46 Å) and 4 La at 3.46 Å", "Sn2": "1 Mg at 2.86 Å, 4 Sn at 3.18 Å and 4 La at 3.48 Å"}, "lowest_mixture_of_other_formulas": [{"formula": "La2Sn5", "space_group": "Cmmm", "share_of_atoms": 0.824, "formation_energy_eV_per_atom": -0.641, "structure_is_from": "the Materials Project"}, {"formula": "Mg2Sn", "space_group": "Fm-3m", "share_of_atoms": 0.088, "formation_energy_eV_per_atom": -0.26, "structure_is_from": "the Materials Project"}, {"formula": "Sn", "share_of_atoms": 0.088}], "energy_above_that_mixture_meV_per_atom": 52}, "notes_on_the_results": {"notes": ["No lower state came from starting with parallel or opposed spins."]}, "run_times": {"relaxation_and_ground_state": ["The learned potential PET-MAD, first guess at the structure, which DFT may not use (17 atoms): 15 s on 4 vCPUs (AMD EPYC).", "r²SCAN single point, 6 runs (17 atoms): from 20 s (5×5×5 k-mesh, light settings) to 36 s (5×5×5 k-mesh, spin-polarised, light settings) on 4 vCPUs (Intel Xeon), summing to 2.9 min.", "r²SCAN single point, 3 runs (spin-polarised, light settings): from 20 s to 25 s (both of those: 34 atoms, 54 k-points) on 16 vCPUs (Intel Xeon), summing to 69 s.", "r²SCAN relaxation (17 atoms, 5×5×5 k-mesh, 5 steps): 12 s on 16 vCPUs (Intel Xeon).", "r²SCAN single point with band energies (17 atoms, 5×5×5 k-mesh, bands at 29 k-points): 8 s on 16 vCPUs (Intel Xeon).", "r²SCAN single point with density of states (17 atoms, 4×4×4 k-mesh, 8×8×8 k-mesh for the density of states): 15 s on 16 vCPUs (Intel Xeon).", "r²SCAN+SOC single point with density of states (17 atoms, 4×4×4 k-mesh, 8×8×8 k-mesh for the density of states): 39 s on 16 vCPUs (Intel Xeon).", "Together these used 51 vCPU-minutes."]}}